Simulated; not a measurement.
{"material": "amorphous Al₆₈Si₃₂ oxynitride with 31% N", "family": "amorphous high-κ oxides", "design": {"base": "Al", "second": "Si", "second_percent": 32, "third": null, "third_percent": 0, "fourth": null, "fourth_percent": 0, "nitrogen": 31}, "nominal_atomic_percent": {"Al": 27.9, "N": 18.28, "O": 40.69, "Si": 13.13}, "method": "One cell of this glass, which learned potentials quenched from the melt and DFT then relaxed. One cell's values scatter about the glass's. Springs kept the hot anions from pairing. So fast a quench leaves more disorder than a real glass has, and the composition may really crystallise or unmix. VASP then calculated the cells in r²SCAN+rVV10 at one k-point, without spin. A cell counts as relaxed if no force is over 0.15 eV/Å. A learned potential proposes how the ions follow a strain or a field, and directions in which it slides are pinned. That can leave one cell's modulus a fifth too high. The moduli are Voigt's averages, an upper bound. Neighbours are counted within 1.32 times the cation's usual distance to its three nearest anions, and their means are over the cations. The mean bond length averages each kind of bond's median. The formation energy is from the elements' crystals and molecules, whose runs had their own cutoff and k-meshes, with no correction. The electrons' responses are plain r²SCAN's. The spectrum is of independent electrons on a finer mesh, with the empty bands raised by HSE06's shift. Tauc's line is fitted where α is 30,000 to 200,000 per cm, and no gap is given where it ends well below the cells' lowest transitions. The index is at 633 nm, from ε∞ in a finite field, with that spectrum's dispersion.", "check_against_measurements": {"summary": "Against measurements on dense films and bulk glasses of oxides and oxynitrides, this method's mean error, and its root-mean-square error in a change, were: density 1% low and 5% (45 cases); Young's modulus 18% low and 21% (29 cases); index 1% high and 3% (34 cases); dielectric constant κ 3% low and 37% (76 cases); Tauc gap 13% low and 23% (31 cases, and 1 with no value). Over amorphous materials of all sorts, they were 1% high and 2% for 50 bond lengths, and 1% high and 13% for 53 coordination numbers. No formation energy or thermal conductivity was compared.", "properties": {"density": {"bar": "met", "least_change_taken_as_resolved": "12%"}, "Young's modulus": {"bar": "missed, with an error in a change of 21% (23% among films), against a bar of 11% and 64% for predicting no change", "least_change_taken_as_resolved": "26%"}, "refractive index": {"bar": "missed, with an error in a change of 4.1% among films, against a bar of 3.5% and 19% for predicting no change", "least_change_taken_as_resolved": "7%"}, "dielectric constant κ": {"bar": "missed, with an error in a change of 37% (45% among films), against a bar of 15% and 90% for predicting no change", "least_change_taken_as_resolved": "57%"}, "Tauc gap": {"bar": "missed, with an error in a change of 23%, against a bar of 9% and 39% for predicting no change", "least_change_taken_as_resolved": "26%"}, "mean bond length": {"bar": "missed, with an error in a change of 2.7% among films, against a bar of 2% and 22% for predicting no change", "least_change_taken_as_resolved": "4%"}, "mean coordination number": {"bar": "missed, with an error in a change of 13% (15% among films), against a bar of 10% and 69% for predicting no change", "least_change_taken_as_resolved": "17%"}}}, "atoms_in_the_cell": {"Al": 27, "N": 19, "O": 40, "Si": 14}, "density_g_per_cm3": 2.922, "youngs_modulus_gpa": 162.912, "mean_coordination": 4.171, "mean_bond_length_angstrom": 1.787, "formation_energy_ev_per_atom": -2.454, "static_dielectric_constant": 7.932, "refractive_index": 1.759, "tauc_gap_ev": 5.286, "bulk_modulus_gpa": 116.919, "shear_modulus_gpa": 64.251, "electronic_dielectric_constant": 3.031, "hse06_gap_between_levels_at_gamma_ev": 4.476, "failures": [], "structure_from_the_learned_potential": {"cubic_cell_side_angstrom": 10.489, "positions_angstrom": {"Al": [[5.614, 8.3, 6.984], [6.524, 6.039, 8.139], [1.74, 3.345, 0.371], [8.306, 8.54, 6.248], [1.299, 7.099, 3.093], [1.879, 0.199, 9.565], [1.008, 8.109, 0.537], [9.35, 5.813, 5.016], [0.075, 2.73, 8.942], [1.583, 0.223, 6.127], [7.169, 4.586, 10.345], [4.004, 3.423, 5.886], [7.837, 4.738, 2.621], [3.697, 6.972, 9.537], [6.381, 5.509, 5.388], [9.34, 0.923, 5.434], [2.553, 3.633, 3.315], [8.011, 9.881, 3.242], [7.067, 0.684, 6.997], [8.768, 7.48, 9.249], [7.148, 1.784, 1.556], [4.309, 2.78, 1.505], [6.751, 7.49, 3.743], [0.482, 7.783, 6.837], [1.718, 5.74, 5.334], [1.423, 5.087, 8.345], [9.79, 0.357, 0.567]], "N": [[9.402, 1.006, 9.319], [5.187, 2.155, 5.191], [7.132, 4.809, 6.839], [0.68, 8.648, 2.357], [5.68, 10.088, 6.579], [7.855, 2.127, 5.772], [2.725, 6.756, 4.232], [9.746, 4.174, 5.799], [0.43, 1.611, 5.767], [0.537, 4.435, 9.927], [1.352, 6.251, 7.026], [2.181, 3.849, 5.148], [5.412, 1.481, 1.108], [7.804, 2.913, 0.185], [5.211, 6.773, 3.031], [7.714, 5.812, 4.085], [5.551, 7.224, 5.49], [8.104, 0.174, 1.397], [8.759, 10.276, 6.841]], "O": [[1.095, 3.431, 7.616], [0.345, 6.014, 4.132], [0.266, 0.888, 1.906], [4.339, 10.284, 4.196], [9.445, 7.248, 6.04], [5.692, 4.614, 9.261], [8.851, 3.147, 8.175], [6.777, 1.473, 8.499], [3.109, 5.328, 8.946], [10.108, 6.976, 10.327], [1.058, 9.087, 5.91], [9.176, 5.069, 1.525], [3.593, 0.242, 9.76], [1.223, 6.293, 1.461], [9.601, 10.391, 3.957], [0.545, 9.748, 10.349], [4.044, 3.346, 7.629], [1.01, 0.129, 7.967], [5.645, 9.406, 0.396], [7.797, 5.97, 9.409], [4.409, 6.324, 0.479], [1.477, 3.664, 2.01], [7.319, 8.448, 2.256], [1.336, 1.896, 9.951], [1.819, 0.161, 3.864], [6.94, 0.699, 3.709], [3.344, 2.039, 2.879], [3.555, 3.338, 10.426], [2.369, 7.99, 9.89], [9.938, 8.515, 8.246], [7.223, 3.045, 3.083], [8.006, 8.749, 10.08], [7.676, 8.748, 4.625], [3.189, 0.843, 6.316], [6.485, 5.054, 1.435], [3.453, 10.173, 1.738], [4.695, 4.909, 5.063], [4.139, 4.341, 2.364], [5.012, 7.187, 8.305], [7.308, 7.753, 7.53]], "Si": [[4.334, 6.58, 4.453], [4.622, 0.536, 5.643], [9.885, 10.214, 8.176], [8.343, 3.647, 6.621], [0.714, 3.22, 5.967], [3.271, 0.389, 3.163], [8.029, 2.067, 9.259], [4.168, 4.067, 9.028], [0.496, 10.192, 2.979], [10.461, 5.559, 0.662], [7.199, 9.291, 0.832], [6.721, 2.109, 4.447], [4.97, 5.718, 1.805], [4.553, 0.112, 0.558]]}}, "structure_relaxed_by_dft": {"cubic_cell_side_angstrom": 10.484, "positions_angstrom": {"Al": [[5.609, 8.292, 6.988], [6.52, 6.033, 8.14], [1.732, 3.336, 0.375], [8.305, 8.535, 6.25], [1.294, 7.099, 3.09], [1.878, 0.2, 9.554], [1.0, 8.103, 0.53], [9.347, 5.808, 5.017], [0.077, 2.727, 8.934], [1.577, 0.222, 6.121], [7.171, 4.587, 10.347], [4.004, 3.423, 5.878], [7.835, 4.732, 2.625], [3.692, 6.965, 9.53], [6.38, 5.503, 5.385], [9.325, 0.928, 5.426], [2.549, 3.653, 3.313], [8.015, 9.867, 3.246], [7.052, 0.692, 6.994], [8.751, 7.484, 9.233], [7.147, 1.789, 1.552], [4.31, 2.784, 1.51], [6.758, 7.485, 3.74], [0.481, 7.778, 6.843], [1.723, 5.739, 5.328], [1.425, 5.084, 8.345], [9.787, 0.348, 0.57]], "N": [[9.394, 1.002, 9.316], [5.181, 2.149, 5.189], [7.129, 4.81, 6.843], [0.672, 8.647, 2.35], [5.675, 10.079, 6.581], [7.847, 2.135, 5.782], [2.726, 6.746, 4.214], [9.737, 4.168, 5.795], [0.424, 1.61, 5.761], [0.528, 4.43, 9.922], [1.362, 6.25, 7.023], [2.178, 3.851, 5.148], [5.411, 1.478, 1.113], [7.811, 2.912, 0.193], [5.219, 6.776, 3.028], [7.716, 5.809, 4.09], [5.557, 7.22, 5.491], [8.101, 0.177, 1.408], [8.746, 10.278, 6.837]], "O": [[1.094, 3.431, 7.613], [0.342, 6.015, 4.13], [0.273, 0.895, 1.901], [4.343, 10.279, 4.183], [9.44, 7.235, 6.051], [5.693, 4.6, 9.266], [8.856, 3.145, 8.175], [6.769, 1.488, 8.491], [3.107, 5.318, 8.952], [10.098, 6.975, 10.309], [1.056, 9.078, 5.907], [9.168, 5.071, 1.524], [3.595, 0.243, 9.742], [1.219, 6.303, 1.452], [9.604, 10.385, 3.958], [0.543, 9.744, 10.34], [4.04, 3.346, 7.619], [1.011, 0.132, 7.959], [5.644, 9.402, 0.401], [7.792, 5.969, 9.409], [4.416, 6.325, 0.471], [1.466, 3.674, 2.01], [7.327, 8.436, 2.251], [1.334, 1.892, 9.946], [1.818, 0.159, 3.869], [6.96, 0.682, 3.749], [3.336, 2.047, 2.879], [3.552, 3.323, 10.422], [2.36, 7.983, 9.874], [9.93, 8.512, 8.235], [7.218, 3.036, 3.082], [8.018, 8.76, 10.077], [7.689, 8.729, 4.623], [3.183, 0.832, 6.301], [6.485, 5.048, 1.44], [3.436, 10.18, 1.724], [4.697, 4.905, 5.055], [4.137, 4.349, 2.357], [5.009, 7.174, 8.303], [7.311, 7.751, 7.54]], "Si": [[4.336, 6.587, 4.447], [4.622, 0.53, 5.638], [9.878, 10.214, 8.173], [8.336, 3.649, 6.625], [0.712, 3.217, 5.964], [3.267, 0.395, 3.158], [8.024, 2.067, 9.261], [4.167, 4.053, 9.028], [0.497, 10.191, 2.978], [10.455, 5.558, 0.656], [7.202, 9.292, 0.835], [6.716, 2.103, 4.452], [4.974, 5.725, 1.802], [4.552, 0.118, 0.551]]}}, "run_times": ["melt and quench on the learned potential PET-MAD-S 1.6 (with VASP's single points, to correct its pressure), 6 runs (100 to 102 atoms): 5,073 to 8,174 s each on 4 vCPUs (AMD EPYC, Intel Xeon).", "r²SCAN+rVV10 relaxation in VASP, 6 runs (100 to 102 atoms): 206 to 364 s each on 16 vCPUs (AMD EPYC, Intel Xeon).", "r²SCAN response to a field in VASP, 4 runs (100 to 102 atoms): 355 to 837 s each on 16 vCPUs (AMD EPYC, Intel Xeon).", "r²SCAN+rVV10 force constants in VASP, 4 runs (100 to 102 atoms): 348 to 658 s each on 16 vCPUs (AMD EPYC, Intel Xeon).", "r²SCAN+rVV10 elastic constants in VASP, 6 runs (100 to 102 atoms): 504 to 986 s each on 16 vCPUs (AMD EPYC, Intel Xeon).", "HSE06 levels in VASP, 4 runs (100 to 102 atoms): 76 to 143 s each on 16 vCPUs (AMD EPYC, Intel Xeon).", "r²SCAN optical spectrum in VASP, 4 runs (100 to 102 atoms): 231 to 751 s each on 16 vCPUs (AMD EPYC, Intel Xeon)."]}